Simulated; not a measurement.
{"formula": "Cs3Np2Br9", "space_group": "R-3c", "property": "Mössbauer parameters", "of": {"nucleus": "237Np"}, "method": {"name": "r²SCAN", "program": "dft", "known_error": "In our tests its isomer shifts missed 6 measured ones by 6 mm/s on average, of a range of 92."}, "notes": ["The parameters are for atoms at rest. They are calculated with harder PAW data than usual. Velocities are for the γ ray of 59.54 keV. They are calculated without the U, on the structure and in the magnetic order that r²SCAN+U gave. The coupling is eQVzz, for the ground level's tabulated quadrupole moment Q of +3886 mb (Stone, IAEA, INDC(NDS)-0833, 2021).", "The isomer shift is against NpAl₂, from the density at the nucleus by a straight line that is fitted to the measured shifts of 6 sites. So few sites, of which only one is in a metal, make the known error itself unsure. The one of Np(VI) was missed by 16 mm/s when it was left out of the fit. We haven't compared this nucleus's calculated couplings with measured ones.", "Spin–orbit coupling is left out, which can move the gradients at and beside Np. In our tests it moved some heavy elements' by next to nothing, and Bi's in Bi₂Se₃ by over half.", "The gradients are those of the magnetic state, whose order, uneven filling of the orbitals or slight distortion can give a site a gradient or an asymmetry that the structure's symmetry forbids.", "The remaining notes are on the crystal's structure and ground state.", "The ground state's moments on neptunium are the spins alone, without the orbital moments that spin–orbit coupling brings. The real moments on neptunium, and their order, may be quite different, or they may vanish.", "r²SCAN+U can choose the wrong magnetic order, or give one to a crystal that really has none."], "caution": "The crystal's structure or ground state is in some doubt; see the notes after the results.", "structure": {"cell": {"a": 13.986, "c": 19.688}, "sites": [["Cs", "18e", 0.3351, 0, 0.25], ["Np", "12c", 0, 0, 0.1468], ["Br", "18e", 0.8424, 0, 0.25], ["Br", "36f", 0.0097, 0.1848, 0.4171]], "relaxed_in": "r²SCAN+U (U = 1 eV on Np)", "starting_structure": "a calculated one from the Alexandria database"}, "values": {"sites": {"Np": {"isomer_shift_mm_per_s": 27, "quadrupole_coupling_mm_per_s": null}}}, "ground_state": {"method": "r²SCAN+U", "program": "dft", "energy_above_hull_meV_per_atom": 14, "magnetic_order": "antiferromagnetic"}, "notes_on_the_results": {"notes": ["At Np the calculation gives a quadrupole coupling eQVzz of +12.35 mm/s, from Vzz = +6.31 along c and η = 0, with Vzz in 10²¹ V/m².", "No quadrupole coupling is given as a value, since the f shell may be partly filled, and this calculation can't be relied on for which of its orbitals are filled.", "No hyperfine field is given, since at Np it usually comes mostly from the 5f electrons' orbital moment, which needs spin–orbit coupling.", "The remaining notes are on the crystal's structure and ground state.", "The electrons with a U may settle in several states, and this is the lowest that a search found in this cell."]}, "run_times": {"this_property": ["r²SCAN single point, 2 runs (28 atoms, spin-polarised): 81 s (3×3×3 k-mesh) and 2.0 min (50 k-points) on 16 vCPUs (Intel Xeon).", "r²SCAN single point with electric field gradients (28 atoms, 50 k-points, spin-polarised, 800 eV cutoff): 10 min on 16 vCPUs (Intel Xeon).", "Together these used 3.6 vCPU-hours."]}}